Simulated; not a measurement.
{"material": "amorphous P₀.₉Nb₀.₁O₂.₅ on monolayer MoSe₂", "family": "amorphous insulators on monolayer channels", "design": {"channel": "MoSe2", "host": "P", "guest": "Nb", "share": 0.1, "nitrogen": 0}, "what": "one periodic stack of amorphous P₀.₉Nb₀.₁O₂.₅ and monolayer MoSe₂, with two interfaces", "formula": "Mo12Nb4H8O99P34Se24", "method": "A stack is periodic, with one perfect trigonal prismatic sheet of 12 formula units between the two faces of a film of the insulator. The film was melted and quenched alone by the learned potential PET-MAD, with every mass set to 25 u, and four hydrogens on each face, which extra anions balance (two H₂O in an oxide). Restraints kept it within 21 Å, the anions apart, and each hydrogen on an anion near its face. That potential, with D3's dispersion, laid the sheet on the film and set the stack's height. Then r²SCAN+rVV10 relaxed its atoms for up to about eight steps at Γ, and r²SCAN at one other k-point lined up the sheet and the film's middle by the potentials at their atoms. The insulator's edges are medians over 6 cells of the glass alone, which PET-MAD quenched and r²SCAN relaxed. They are from PBE0 with 1/ε∞ of exact exchange, in one snapshot of PET-MAD's zero-point and 300 K vibrations. The sheet is cut from the 2H crystal, as r²SCAN+rVV10 relaxes that. Its edges are the free sheet's in HSE06, each moved as spin–orbit coupling moves r²SCAN's. The code is our DFT code, but for the crystal, the spin–orbit shifts and the glass's ε∞, which are VASP's.", "check_against_measurements": {"summary": "This method failed its check, against 20 barriers for holes by photoemission on MoS₂ and WS₂ of one or more layers. A change of insulator was 1.31 eV off (root mean square), where 0.5 was allowed and predicting no change gives 1.28. The values were 1.0 eV off, and the worst, one each of TiO₂ and ZnO, 2.5 eV. Three changes of channel on silica were 0.95 eV off, against 0.57. Six conduction edges by internal photoemission were from 0.4 eV too low to 1.4 eV too high. These figures are from before hydrogen was tethered to the anions in the melt. The channel's gap, which the barrier for electrons subtracts, is unchecked, as are the density, the permittivity and the bonds.", "properties": {}}, "caveats": ["The barriers rest on the dipoles of the film's faces, which the potential and the assumed amount of hydrogen set, and the standard errors leave that out. The potential feels no long-range field, and nothing keeps a film unpolarised. So a stack's barriers are for the film's middle, between faces whose own can differ by 2 eV. An insulator that is grown on a sheet may meet it quite differently, and its screening of the sheet's gap isn't included.", "A stack has a gap if r²SCAN gives it over 0.3 eV at its one k-point. The others are averaged in, and the mean is unsound if they are the majority.", "By our own rule, a cell is partly crystallised if its cations' strongest Bragg peak is over half a perfect crystal's. Glassy ones have 0.15 to 0.4 of it, and some lie between.", "The hybrid's gaps of these glasses can miss those of real films by about 2 eV either way. Silica's is 9.9 eV against a measured 8.9 (Afanas'ev and Stesmans, 2000).", "The quick quench leaves defects in some films, such as molecules of water, or silicon with under four anions."], "this_stack": {"electron_barrier_ev": null, "hole_barrier_ev": null, "r2scan_gap_at_one_k_point_ev": 0.114}, "mean_of_all_stacks": {"electron_barrier_ev": null, "hole_barrier_ev": null, "percent_with_a_gap": 6.25}, "partly_crystallised": false, "strongest_bragg_peak_of_the_cations": 0.21, "closest_pair_across_without_hydrogen": {"atoms": "Se–O", "angstrom": 2.85}, "hydrogens_on_no_anion": 0, "oxygens_with_two_or_more_hydrogens": 2, "quench_ps": 15.0, "structure_from_learned_potential": {"lattice_angstrom": [[11.46, 0.0, 0.0], [-5.73, 9.924, 0.0], [0.0, 0.0, 27.042]], "sites_fractional": [["Mo", 0.1695, 0.6731, 0.061], ["Se", 0.8365, 0.3405, 0.9998], ["Se", 0.8361, 0.3397, 0.1226], ["Mo", 0.3363, 0.0067, 0.0612], ["Se", 0.0026, 0.6724, 0.9994], ["Se", 0.0023, 0.6737, 0.1212], ["Mo", 0.1691, 0.1734, 0.0616], ["Se", 0.8351, 0.8397, 0.9994], ["Se", 0.8368, 0.8411, 0.1224], ["Mo", 0.3361, 0.507, 0.062], ["Se", 0.0035, 0.1742, 0.9998], ["Se", 0.0017, 0.1744, 0.1216], ["Mo", 0.5033, 0.8404, 0.0614], ["Se", 0.1709, 0.5072, 0.9999], ["Se", 0.1695, 0.5077, 0.123], ["Mo", 0.5023, 0.34, 0.0617], ["Se", 0.1702, 0.0078, 0.9998], ["Se", 0.1682, 0.005, 0.1218], ["Mo", 0.6699, 0.674, 0.0615], ["Se", 0.335, 0.3398, 0.001], ["Se", 0.3355, 0.3404, 0.1233], ["Mo", 0.8359, 0.0068, 0.0608], ["Se", 0.5029, 0.673, 0.0003], ["Se", 0.5034, 0.6746, 0.1223], ["Mo", 0.6695, 0.1737, 0.0607], ["Se", 0.3367, 0.8401, 0.0], ["Se", 0.3358, 0.8398, 0.1225], ["Mo", 0.8366, 0.5063, 0.0613], ["Se", 0.5024, 0.174, 0.9997], ["Se", 0.5026, 0.1735, 0.1222], ["Mo", 0.0022, 0.8397, 0.0604], ["Se", 0.6708, 0.5071, 0.0013], ["Se", 0.6695, 0.507, 0.1227], ["Mo", 0.0032, 0.3414, 0.0611], ["Se", 0.6689, 0.0059, 0.9999], ["Se", 0.6703, 0.0081, 0.1216], ["O", 0.2948, 0.776, 0.6085], ["Nb", 0.9168, 0.2283, 0.7639], ["P", 0.562, 0.9442, 0.2507], ["O", 0.9163, 0.6899, 0.6909], ["O", 0.3536, 0.1867, 0.5172], ["P", 0.4519, 0.3241, 0.5466], ["P", 0.155, 0.5565, 0.3576], ["O", 0.6906, 0.1087, 0.6509], ["P", 0.0136, 0.3399, 0.2853], ["O", 0.1631, 0.1793, 0.8643], ["O", 0.6181, 0.6745, 0.5814], ["O", 0.1923, 0.1087, 0.7892], ["O", 0.5265, 0.9773, 0.4564], ["O", 0.4057, 0.9583, 0.3574], ["O", 0.269, 0.0912, 0.2326], ["O", 0.0501, 0.3183, 0.2353], ["P", 0.3384, 0.8479, 0.3226], ["O", 0.9079, 0.2741, 0.4558], ["O", 0.9225, 0.1021, 0.5166], ["O", 0.39, 0.3958, 0.5678], ["O", 0.6914, 0.7521, 0.6698], ["P", 0.6761, 0.7018, 0.7931], ["O", 0.3732, 0.3588, 0.8124], ["P", 0.1633, 0.2073, 0.4377], ["O", 0.1281, 0.8813, 0.7234], ["O", 0.7422, 0.4202, 0.4494], ["Nb", 0.5478, 0.3983, 0.852], ["O", 0.6014, 0.8632, 0.2207], ["O", 0.5831, 0.8556, 0.3872], ["O", 0.1132, 0.7462, 0.5458], ["O", 0.067, 0.7058, 0.2262], ["O", 0.868, 0.3023, 0.293], ["O", 0.2958, 0.7118, 0.849], ["O", 0.2013, 0.092, 0.4462], ["O", 0.8483, 0.6169, 0.3918], ["O", 0.5953, 0.4768, 0.3921], ["O", 0.2141, 0.2502, 0.383], ["P", 0.1363, 0.7238, 0.5963], ["Nb", 0.6866, 0.2085, 0.3252], ["P", 0.1436, 0.7708, 0.7539], ["O", 0.2026, 0.7011, 0.729], ["O", 0.4581, 0.1952, 0.431], ["O", 0.9505, 0.1675, 0.6998], ["O", 0.5126, 0.4363, 0.908], ["O", 0.694, 0.1542, 0.9018], ["O", 0.2717, 0.6991, 0.3419], ["O", 0.6425, 0.5723, 0.8215], ["P", 0.1864, 0.2586, 0.3274], ["O", 0.9706, 0.1106, 0.8024], ["O", 0.116, 0.8148, 0.6361], ["O", 0.392, 0.1842, 0.8529], ["O", 0.7594, 0.0152, 0.4482], ["O", 0.7605, 0.4927, 0.7486], ["O", 0.7815, 0.2627, 0.7266], ["O", 0.9999, 0.9229, 0.8437], ["O", 0.2237, 0.8586, 0.801], ["O", 0.0856, 0.8226, 0.3913], ["P", 0.719, 0.4344, 0.5059], ["O", 0.8308, 0.3726, 0.6125], ["P", 0.3463, 0.123, 0.4646], ["O", 0.66, 0.0394, 0.2898], ["O", 0.1479, 0.1114, 0.3098], ["P", 0.2877, 0.2136, 0.8292], ["O", 0.0429, 0.8979, 0.2644], ["P", 0.8423, 0.0771, 0.5655], ["O", 0.5919, 0.1401, 0.8163], ["O", 0.1716, 0.2519, 0.6514], ["P", 0.6142, 0.6173, 0.6349], ["O", 0.9953, 0.6784, 0.7757], ["O", 0.2923, 0.3684, 0.2995], ["O", 0.0218, 0.4056, 0.5529], ["P", 0.994, 0.6897, 0.3721], ["O", 0.562, 0.2099, 0.2913], ["O", 0.0758, 0.5247, 0.8656], ["O", 0.4746, 0.5865, 0.6622], ["O", 0.5663, 0.6448, 0.7494], ["O", 0.0437, 0.2537, 0.3254], ["P", 0.0316, 0.8395, 0.6754], ["O", 0.5431, 0.0698, 0.7289], ["P", 0.5537, 0.7121, 0.6998], ["P", 0.9817, 0.4257, 0.6014], ["O", 0.2922, 0.7611, 0.4384], ["P", 0.7144, 0.2302, 0.8564], ["O", 0.7707, 0.9191, 0.5749], ["P", 0.8587, 0.6341, 0.7448], ["O", 0.5678, 0.4099, 0.5079], ["O", 0.5999, 0.7915, 0.5044], ["P", 0.6262, 0.8019, 0.5567], ["O", 0.5111, 0.8107, 0.7053], ["O", 0.8179, 0.5595, 0.529], ["O", 0.8445, 0.2797, 0.8273], ["O", 0.213, 0.313, 0.4742], ["O", 0.5138, 0.0267, 0.2182], ["O", 0.3146, 0.9753, 0.4791], ["O", 0.0417, 0.089, 0.2263], ["O", 0.7136, 0.032, 0.7756], ["O", 0.2204, 0.858, 0.2956], ["O", 0.6833, 0.812, 0.8213], ["O", 0.0029, 0.1173, 0.4321], ["O", 0.6869, 0.3511, 0.8616], ["O", 0.8135, 0.7364, 0.7643], ["O", 0.514, 0.2681, 0.5849], ["O", 0.9757, 0.6891, 0.3125], ["O", 0.7386, 0.1182, 0.5601], ["Nb", 0.651, 0.2212, 0.5943], ["O", 0.0583, 0.5814, 0.621], ["O", 0.6726, 0.1141, 0.388], ["O", 0.5251, 0.8266, 0.591], ["O", 0.4604, 0.8971, 0.7962], ["P", 0.3368, 0.8503, 0.8321], ["O", 0.0261, 0.3648, 0.6462], ["P", 0.0556, 0.0594, 0.8254], ["P", 0.0373, 0.2323, 0.6532], ["O", 0.9434, 0.1355, 0.6077], ["O", 0.3827, 0.8321, 0.5234], ["O", 0.1007, 0.4921, 0.3034], ["O", 0.7003, 0.3, 0.5282], ["P", 0.8967, 0.1439, 0.4612], ["P", 0.6629, 0.1798, 0.6927], ["P", 0.6288, 0.9799, 0.414], ["P", 0.715, 0.4662, 0.3971], ["P", 0.5869, 0.034, 0.7789], ["P", 0.4221, 0.8746, 0.5772], ["O", 0.1898, 0.477, 0.3889], ["O", 0.9876, 0.9331, 0.6625], ["O", 0.6025, 0.2537, 0.666], ["O", 0.394, 0.5593, 0.2192], ["P", 0.077, 0.7808, 0.2707], ["P", 0.3733, 0.879, 0.4677], ["O", 0.4759, 0.0199, 0.5875], ["O", 0.3683, 0.9484, 0.8749], ["O", 0.4243, 0.838, 0.2798], ["O", 0.7446, 0.3787, 0.362], ["O", 0.659, 0.5205, 0.6368], ["O", 0.0561, 0.3837, 0.7691], ["O", 0.0386, 0.5788, 0.3783], ["P", 0.1395, 0.0566, 0.2545], ["H", 0.0518, 0.1822, 0.2287], ["H", 0.4624, 0.6476, 0.23], ["H", 0.3653, 0.5016, 0.248], ["H", 0.5, 0.0917, 0.2373], ["H", 0.0277, 0.4625, 0.8386], ["H", 0.3808, 0.0397, 0.868], ["H", 0.1862, 0.623, 0.8557], ["H", 0.0141, 0.5425, 0.884]]}, "structure_after_r2scan": {"lattice_angstrom": [[11.46, 0.0, 0.0], [-5.73, 9.924, 0.0], [0.0, 0.0, 27.042]], "sites_fractional": [["Mo", 0.1819, 0.6633, 0.0563], ["Se", 0.8489, 0.3308, 0.9942], ["Se", 0.848, 0.3288, 0.1177], ["Mo", 0.3478, 0.9966, 0.0558], ["Se", 0.0153, 0.6622, 0.9943], ["Se", 0.015, 0.6634, 0.1174], ["Mo", 0.1805, 0.1624, 0.0563], ["Se", 0.8475, 0.8299, 0.9943], ["Se", 0.8489, 0.8307, 0.1177], ["Mo", 0.3481, 0.4967, 0.0564], ["Se", 0.0144, 0.1633, 0.9945], ["Se", 0.0143, 0.1643, 0.117], ["Mo", 0.5149, 0.83, 0.0566], ["Se", 0.1827, 0.4975, 0.9947], ["Se", 0.1813, 0.4966, 0.118], ["Mo", 0.5141, 0.3306, 0.0558], ["Se", 0.1811, 0.9966, 0.9943], ["Se", 0.1803, 0.9949, 0.1173], ["Mo", 0.6821, 0.6641, 0.0563], ["Se", 0.3454, 0.3285, 0.9952], ["Se", 0.3475, 0.3296, 0.1181], ["Mo", 0.848, 0.9966, 0.0559], ["Se", 0.5151, 0.6637, 0.9951], ["Se", 0.5152, 0.6635, 0.118], ["Mo", 0.6812, 0.1633, 0.0553], ["Se", 0.3488, 0.8297, 0.995], ["Se", 0.3478, 0.8304, 0.1181], ["Mo", 0.8495, 0.4963, 0.0565], ["Se", 0.5139, 0.1641, 0.9941], ["Se", 0.5146, 0.1647, 0.1166], ["Mo", 0.0143, 0.8294, 0.0555], ["Se", 0.6848, 0.4979, 0.996], ["Se", 0.6815, 0.4966, 0.1178], ["Mo", 0.0152, 0.3309, 0.0558], ["Se", 0.6807, 0.995, 0.9949], ["Se", 0.6824, 0.9979, 0.1174], ["O", 0.2911, 0.7789, 0.6079], ["Nb", 0.9086, 0.227, 0.7667], ["P", 0.5738, 0.9578, 0.254], ["O", 0.9138, 0.6847, 0.6888], ["O", 0.3547, 0.1932, 0.5186], ["P", 0.4526, 0.3277, 0.5491], ["P", 0.1629, 0.5757, 0.3565], ["O", 0.6835, 0.1011, 0.651], ["P", 0.0122, 0.3541, 0.2876], ["O", 0.1415, 0.1581, 0.8716], ["O", 0.6139, 0.6728, 0.5805], ["O", 0.1865, 0.1102, 0.795], ["O", 0.5312, 0.9803, 0.4586], ["O", 0.4114, 0.974, 0.3613], ["O", 0.2489, 0.1056, 0.231], ["O", 0.0404, 0.3261, 0.2375], ["P", 0.341, 0.8732, 0.3232], ["O", 0.9152, 0.2757, 0.4575], ["O", 0.9239, 0.1011, 0.5188], ["O", 0.3885, 0.3964, 0.5712], ["O", 0.6798, 0.7502, 0.6685], ["P", 0.6639, 0.6865, 0.7903], ["O", 0.3518, 0.3555, 0.8252], ["P", 0.1683, 0.213, 0.4385], ["O", 0.1262, 0.8863, 0.7156], ["O", 0.7606, 0.4514, 0.4563], ["Nb", 0.5375, 0.3947, 0.8567], ["O", 0.6104, 0.8649, 0.2317], ["O", 0.5868, 0.8635, 0.3875], ["O", 0.1119, 0.729, 0.5412], ["O", 0.0879, 0.7311, 0.2294], ["O", 0.8685, 0.3211, 0.2985], ["O", 0.2658, 0.7043, 0.8424], ["O", 0.2144, 0.1026, 0.4446], ["O", 0.8473, 0.6238, 0.3904], ["O", 0.5965, 0.4906, 0.4027], ["O", 0.2127, 0.26, 0.3841], ["P", 0.1316, 0.7164, 0.593], ["Nb", 0.6868, 0.2176, 0.3282], ["P", 0.1459, 0.7828, 0.7492], ["O", 0.1995, 0.7076, 0.7247], ["O", 0.4744, 0.207, 0.4358], ["O", 0.9437, 0.164, 0.7024], ["O", 0.5266, 0.4619, 0.9101], ["O", 0.6773, 0.1299, 0.8974], ["O", 0.2689, 0.7198, 0.3378], ["O", 0.6259, 0.5511, 0.8143], ["P", 0.1831, 0.2683, 0.3281], ["O", 0.9667, 0.1145, 0.8055], ["O", 0.0986, 0.8075, 0.6281], ["O", 0.3805, 0.1824, 0.8608], ["O", 0.7639, 0.0167, 0.4495], ["O", 0.7771, 0.4881, 0.7492], ["O", 0.7733, 0.2542, 0.7269], ["O", 0.9813, 0.9092, 0.8387], ["O", 0.2307, 0.8776, 0.7938], ["O", 0.0823, 0.8296, 0.3958], ["P", 0.723, 0.4447, 0.5121], ["O", 0.8314, 0.3671, 0.6163], ["P", 0.3558, 0.1323, 0.4661], ["O", 0.664, 0.0502, 0.296], ["O", 0.1365, 0.1194, 0.3114], ["P", 0.2723, 0.2078, 0.8386], ["O", 0.0328, 0.9058, 0.2663], ["P", 0.8406, 0.0763, 0.5667], ["O", 0.5819, 0.1417, 0.8135], ["O", 0.164, 0.2388, 0.6547], ["P", 0.6042, 0.6145, 0.634], ["O", 0.0002, 0.6952, 0.7736], ["O", 0.2911, 0.3757, 0.3003], ["O", 0.0165, 0.3942, 0.5549], ["P", 0.9962, 0.6993, 0.3734], ["O", 0.5645, 0.2186, 0.2927], ["O", 0.068, 0.5046, 0.8723], ["O", 0.4634, 0.5861, 0.6595], ["O", 0.5534, 0.6378, 0.7464], ["O", 0.0438, 0.2706, 0.3287], ["P", 0.0213, 0.8336, 0.6701], ["O", 0.5357, 0.0591, 0.7286], ["P", 0.5417, 0.7094, 0.6983], ["P", 0.981, 0.4193, 0.6035], ["O", 0.2934, 0.7719, 0.4362], ["P", 0.7002, 0.2216, 0.8567], ["O", 0.7668, 0.918, 0.5765], ["P", 0.8609, 0.6319, 0.7435], ["O", 0.5705, 0.4171, 0.5118], ["O", 0.6017, 0.7945, 0.504], ["P", 0.6242, 0.8024, 0.5565], ["O", 0.4998, 0.8081, 0.7045], ["O", 0.8139, 0.561, 0.5419], ["O", 0.8334, 0.2803, 0.8278], ["O", 0.215, 0.3153, 0.4763], ["O", 0.5525, 0.0481, 0.2154], ["O", 0.3225, 0.9845, 0.4813], ["O", 0.0128, 0.0889, 0.231], ["O", 0.7061, 0.0275, 0.7786], ["O", 0.2221, 0.8911, 0.3013], ["O", 0.675, 0.7969, 0.8195], ["O", 0.0077, 0.1166, 0.4347], ["O", 0.6724, 0.3404, 0.8666], ["O", 0.8007, 0.7234, 0.7603], ["O", 0.5131, 0.2691, 0.5867], ["O", 0.9832, 0.7037, 0.3143], ["O", 0.7374, 0.1176, 0.56], ["Nb", 0.6492, 0.2196, 0.5951], ["O", 0.0595, 0.5776, 0.6204], ["O", 0.679, 0.1235, 0.3918], ["O", 0.5206, 0.8245, 0.5904], ["O", 0.4558, 0.8932, 0.799], ["P", 0.3227, 0.8472, 0.8304], ["O", 0.0306, 0.3639, 0.6484], ["P", 0.0427, 0.0513, 0.8276], ["P", 0.0323, 0.2262, 0.6563], ["O", 0.9373, 0.1339, 0.6101], ["O", 0.3801, 0.8297, 0.5222], ["O", 0.1039, 0.507, 0.3036], ["O", 0.7036, 0.3061, 0.5303], ["P", 0.901, 0.1442, 0.4628], ["P", 0.6548, 0.1705, 0.6932], ["P", 0.6337, 0.9869, 0.4151], ["P", 0.7159, 0.4783, 0.4029], ["P", 0.5785, 0.0285, 0.7801], ["P", 0.4184, 0.8732, 0.5759], ["O", 0.2082, 0.5034, 0.3872], ["O", 0.9709, 0.9226, 0.6579], ["O", 0.5968, 0.2471, 0.667], ["O", 0.3838, 0.5846, 0.2248], ["P", 0.0838, 0.8017, 0.273], ["P", 0.3765, 0.8851, 0.4672], ["O", 0.4737, 0.0193, 0.5851], ["O", 0.3506, 0.9389, 0.8748], ["O", 0.4226, 0.8726, 0.2778], ["O", 0.7316, 0.379, 0.3701], ["O", 0.6481, 0.5173, 0.6382], ["O", 0.0466, 0.3831, 0.7703], ["O", 0.0423, 0.5895, 0.3794], ["P", 0.1206, 0.0646, 0.2549], ["H", 0.0294, 0.1846, 0.2293], ["H", 0.4689, 0.6654, 0.2316], ["H", 0.3711, 0.5212, 0.2508], ["H", 0.5306, 0.112, 0.2307], ["H", 0.9982, 0.4504, 0.8478], ["H", 0.3667, 0.0323, 0.8717], ["H", 0.1552, 0.5957, 0.8582], ["H", 0.0299, 0.5221, 0.9019]]}, "definitions": "The barrier for holes is the channel's valence edge less the insulator's, and that for electrons is the insulator's conduction edge less the channel's. By our own rule, the glass's valence edge passes over one filled level for every 20 anions, which in oxides usually puts it 0.2 to 0.7 eV under the highest, and with nitrogen can put it further. Its conduction edge passes over up to as many empty levels that are spread over fewer than ten atoms.", "notes_on_the_results": {"why_null": "Most of this design's stacks have no gap, so charge can cross their interfaces and pin the line-up. The mean barriers are left null, as are those of each stack with no gap."}, "run_times": ["r²SCAN and HSE06 on the channel in our DFT code, 2 runs (3 to 12 atoms): 10 to 58 s each on 16 vCPUs (AMD EPYC).", "melt, quench and vibrations of the glass with PET-MAD, 6 runs (105 atoms): 2,076 to 3,043 s each on 4 vCPUs (AMD EPYC).", "r²SCAN relaxation of the glass in our DFT code, 6 runs (105 atoms): 503 to 1,063 s each on 16 vCPUs (AMD EPYC, Intel Xeon).", "levels of the glass in our DFT code, once with HSE06 and twice with dielectric-dependent PBE0, 6 runs (105 atoms): 266 to 417 s each on 16 vCPUs (AMD EPYC, Intel Xeon).", "melt and quench of the film with PET-MAD, 16 runs (145 atoms): 1,840 to 4,997 s each on 4 vCPUs (AMD EPYC).", "relaxation of the sheet on the film with PET-MAD and D3, 16 runs (181 atoms): 551 to 871 s each on 4 vCPUs (AMD EPYC).", "r²SCAN+rVV10 relaxation of the stack in our DFT code, 16 runs (181 atoms): 89 to 230 s each on 16 vCPUs (AMD EPYC, Intel Xeon)."]}